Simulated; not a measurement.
{"formula": "ZnBe3Se4", "space_group": "P-43m", "property": "phonon spectrum", "method": {"name": "harmonic phonons by finite displacements in r²SCAN", "program": "The DFT code for the forces and phonopy 4.13 for the interpolation, with our own scripts for the force constants and sums", "known_error": "In our tests of r²SCAN on insulators without moments, the highest optical frequency at Γ, without any longitudinal shift, was typically 1.3% from the measured one (91 crystals) and the entropy at 298 K 1.2% (62), with nine in ten within about 6 and 4%, but one soft polar mode was 30% too low."}, "notes": ["The force constants are from frozen waves at 6 distinct wavevectors, on a superlattice that is at least 18 Å across.", "The LO–TO splitting is from Born charges and ε∞ found by perturbation theory with r²SCAN.", "The optical frequencies at Γ are without the shift of the longitudinal modes.", "The sums over the modes are given whether or not the crystal survives to each temperature, and leave out anharmonicity and thermal expansion.", "An instability between the calculated wavevectors could be missed, as could a weak one to a uniform strain.", "The Debye temperature is that of a Debye spectrum with the same mean frequency, and can lie far from the usual one, which rests on the sound waves.", "The dispersion's lines are in the reciprocal axes of the conventional cell, and run from Γ up to the wave that doubles the primitive cell. A point with * is interpolated, which is least sure for the lowest branches, and can make a real mode imaginary. At ζ = 0 the longitudinal modes have their shift for that direction.", "The remaining notes are on the crystal's structure and ground state.", "The gap in r²SCAN is typically 20 to 30% too narrow, by our tests."], "structure": {"cell": {"a": 5.293}, "sites": [["Zn", "1a", 0, 0, 0], ["Be", "3c", 0, 0.5, 0.5], ["Se", "4e", 0.2618, 0.2618, 0.2618]], "relaxed_in": "r²SCAN", "starting_structure": "a calculated one, made by putting other elements into a structure from the Materials Project or the Crystallography Open Database and relaxing it with the learned potential PET-OMat"}, "values": {"has_imaginary_modes": false, "highest_frequency_cm-1": 564, "optical_frequencies_at_gamma_cm-1": [107, 107, 107, 140, 140, 140, 207, 207, 230, 241, 241, 241, 404, 404, 404, 452, 452, 452, 552, 552, 552], "highest_longitudinal_frequency_at_gamma_cm-1": 564, "frequencies_at_zone_boundary_cm-1": {"R": [77, 77, 77, 94, 94, 94, 96, 96, 203, 203, 203, 229, 243, 243, 243, 447, 447, 447, 454, 454, 505, 505, 505, 543], "X": [82, 82, 104, 104, 120, 149, 149, 152, 154, 169, 187, 201, 237, 237, 263, 406, 434, 434, 439, 439, 494, 494, 507, 560], "M": [88, 88, 102, 109, 119, 142, 142, 151, 168, 180, 180, 196, 238, 238, 261, 439, 439, 441, 441, 448, 491, 491, 492, 521]}, "dispersion_cm-1": {"(ζ, 0, 0)": {"ζ = 0": [0, 0, 0, 107, 107, 109, 140, 140, 140, 207, 207, 230, 241, 241, 246, 404, 404, 404, 452, 452, 505, 552, 552, 564], "ζ = 1/8*": [28, 28, 39, 108, 108, 112, 140, 140, 143, 204, 205, 223, 240, 240, 250, 406, 407, 407, 451, 451, 505, 545, 545, 562], "ζ = 1/4*": [53, 53, 77, 110, 110, 120, 143, 143, 152, 194, 200, 212, 239, 239, 257, 407, 414, 414, 449, 449, 504, 526, 526, 559], "ζ = 3/8*": [73, 73, 108, 108, 109, 131, 147, 147, 162, 176, 192, 204, 238, 238, 261, 406, 424, 424, 445, 445, 505, 505, 506, 559], "ζ = 1/2": [82, 82, 104, 104, 120, 149, 149, 152, 154, 169, 187, 201, 237, 237, 263, 406, 434, 434, 439, 439, 494, 494, 507, 560]}, "(ζ, ζ, 0)": {"ζ = 0": [0, 0, 0, 107, 107, 109, 140, 140, 140, 207, 207, 230, 241, 241, 246, 404, 404, 404, 452, 452, 505, 552, 552, 564], "ζ = 1/8*": [30, 41, 59, 108, 110, 115, 139, 141, 148, 202, 203, 219, 240, 240, 253, 407, 408, 409, 451, 451, 503, 539, 542, 556], "ζ = 1/4": [56, 75, 106, 110, 115, 129, 135, 141, 164, 189, 190, 205, 238, 239, 259, 414, 416, 424, 446, 450, 500, 513, 520, 543], "ζ = 3/8*": [77, 93, 109, 113, 118, 127, 141, 153, 169, 178, 181, 200, 237, 238, 261, 425, 428, 442, 443, 448, 494, 497, 498, 531], "ζ = 1/2": [88, 88, 102, 109, 119, 142, 142, 151, 168, 180, 180, 196, 238, 238, 261, 439, 439, 441, 441, 448, 491, 491, 492, 521]}, "(ζ, ζ, ζ)": {"ζ = 0": [0, 0, 0, 107, 107, 109, 140, 140, 140, 207, 207, 230, 241, 241, 246, 404, 404, 404, 452, 452, 505, 552, 552, 564], "ζ = 1/8*": [39, 39, 76, 108, 108, 120, 135, 148, 148, 200, 200, 215, 240, 240, 254, 409, 411, 411, 451, 451, 502, 536, 536, 551], "ζ = 1/4*": [67, 67, 106, 106, 117, 123, 150, 150, 152, 191, 191, 203, 240, 240, 258, 422, 426, 426, 450, 450, 499, 509, 509, 533], "ζ = 3/8*": [78, 78, 97, 98, 98, 104, 118, 118, 190, 199, 199, 215, 241, 241, 252, 439, 445, 445, 452, 452, 499, 499, 505, 533], "ζ = 1/2": [77, 77, 77, 94, 94, 94, 96, 96, 203, 203, 203, 229, 243, 243, 243, 447, 447, 447, 454, 454, 505, 505, 505, 543]}}, "density_of_states": {"bin_width_cm-1": 40, "percent_of_modes": [0, 5, 17, 12, 11, 11, 6, 0, 0, 0, 10, 11, 11, 5, 0]}, "mean_frequency_cm-1": 274, "mean_frequency_by_element_cm-1": {"Zn": 166, "Be": 451, "Se": 169}, "debye_temperature_of_the_mean_frequency_K": 526, "widest_gap_cm-1": 141, "branch_groups": [{"branches": 12, "range_cm-1": [0, 230], "kinetic_energy_percent": {"Se": 82, "Zn": 14}}, {"branches": 3, "range_cm-1": [237, 263], "kinetic_energy_percent": {"Se": 57, "Zn": 42}}, {"branches": 5, "range_cm-1": [404, 454], "kinetic_energy_percent": {"Be": 93}}, {"branches": 4, "range_cm-1": [490, 564], "kinetic_energy_percent": {"Be": 96}}], "zero_point_energy_meV_per_atom": 51.0, "vibrational_free_energy_meV_per_atom": {"50 K": 51, "100 K": 48, "200 K": 35, "298 K": 14, "600 K": -92, "1000 K": -289}, "vibrational_entropy_J_per_K_mol_atoms": {"50 K": 2.0, "100 K": 7.3, "200 K": 17.3, "298 K": 25.1, "600 K": 40.9, "1000 K": 53.3}, "isochoric_heat_capacity_J_per_K_mol_atoms": {"50 K": 4.7, "100 K": 10.8, "200 K": 17.8, "298 K": 21.0, "600 K": 23.8, "1000 K": 24.5}, "isochoric_specific_heat_at_298_K_J_per_g_K": 0.411, "mean_on_site_force_constant_N_per_m": {"Zn": 129, "Be": 112, "Se": 162}, "rms_displacement_along_one_axis_at_298_K_Å": {"Zn": 0.093, "Be": 0.095, "Se": 0.079}, "rms_displacement_along_one_axis_at_0_K_Å": {"Zn": 0.045, "Be": 0.069, "Se": 0.039}}, "ground_state": {"method": "r²SCAN", "program": "dft", "energy_above_hull_meV_per_atom": 25, "magnetic_order": "none"}, "notes_on_the_results": {"notes": ["The zone's boundary is listed only where a wave doubles the cell. The softest mode there has 53% of its kinetic energy on Se and 45% on Zn. Zn moves furthest."]}, "run_times": {"this_property": ["r²SCAN single point, 15 runs: from 10 s (8 atoms, 128 k-points) to 44 s (16 atoms, 64 k-points) on 4 vCPUs (AMD EPYC), summing to 8.7 min.", "r²SCAN single point, 14 runs (32 atoms, 32 k-points): 19 to 31 s each on 16 vCPUs (AMD EPYC), summing to 5.8 min.", "r²SCAN DFPT permittivity and Born charges with their ground state (8 atoms, 54 k-points, further k-points of its own for the field's response): 15 s on 4 vCPUs (AMD EPYC).", "phonopy, phonon spectrum and thermal properties from given force constants (8 atoms): 2 s on 4 vCPUs (AMD EPYC).", "phonopy, phonon density of states from given force constants (8 atoms): 2 s on 4 vCPUs (AMD EPYC).", "phonopy, phonon dispersion from given force constants (8 atoms): 2 s on 4 vCPUs (AMD EPYC).", "Together these used 2.2 vCPU-hours."]}}